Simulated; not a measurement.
{"formula": "LiHBrCl", "space_group": "Cm", "property": "relaxed structure and formation energy", "method": {"name": "r²SCAN+rVV10", "program": "dft", "known_error": "On layered crystals in our tests, it missed measured formation enthalpies by 0.08 eV per atom and volumes by 1.9% on average. Its competing phases and elements may have used any of our builds. Put on one zero, their energies agreed within 0.13 meV per atom in nine of ten, but about one magnetic run in fifty ended in another state."}, "notes": ["A learned potential took the relaxation's first steps, and DFT finished it. No distortion of lower symmetry was looked for, except any that an order of spins or orbitals brings, so the crystal may be unstable against one.", "The hull is built from a list of measured and predicted phases of these elements, in the same method. Most of those were relaxed by a learned potential and then loosely by DFT, which in a few left the potential's cell as it was.", "The formation energy leaves out zero-point energy, which matters with so much hydrogen.", "The formation energy is relative to bcc Li, H₂ molecules, solid Br₂ and Cl₂ molecules.", "Our list of phases has no other structure of this formula, so none was compared.", "The gap of a halide in r²SCAN+rVV10 is typically 25 to 35% too narrow, by our tests."], "structure": {"cell": {"a": 7.014, "b": 4.092, "c": 7.027, "beta": 120.37}, "sites": [["Li", "2a", 0, 0, 0], ["H", "2a", 0.2547, 0, 0.5388], ["Br", "2a", 0.2697, 0, 0.864], ["Cl", "2a", 0.3039, 0, 0.3802]], "relaxed_in": "r²SCAN+rVV10", "before_relaxation": {"source": "a calculated one from the Alexandria database", "space_group": "Cm", "cell": {"a": 7.309, "b": 4.202, "c": 7.077, "beta": 118.47}, "sites": [["Li", "2a", 0, 0, 0], ["H", "2a", 0.2424, 0, 0.5422], ["Br", "2a", 0.2797, 0, 0.8765], ["Cl", "2a", 0.2849, 0, 0.3792]]}}, "values": {"formation_energy_eV_per_atom": -1.154, "energy_above_hull_meV_per_atom": 40, "cohesive_energy_eV_per_atom": 2.84, "band_gap_eV": 5.58, "gap_is_direct": true, "least_direct_gap_eV": 5.58, "density_g_per_cm3": 2.35, "volume_Å3_per_atom": 21.75, "magnetic_order": "none", "dimensions_of_bonding": 2, "is_polar": true, "nearest_neighbours_Å": {"H–Cl": 1.32, "H–Br": 2.23, "Li–Cl": 2.43}, "neighbours": {"Li": "1 Cl at 2.43 Å and 3 Br (2 at 2.48 and 1 at 2.51 Å) [LiClBr₃, with angles of 90, 109, 111 and 117°]", "H": "1 Cl at 1.32 Å, facing 1 Br at 2.23 Å (Cl–H···Br 165°)", "Br": "1 H at 2.23 Å (bonded to another atom) and 3 Li (2 at 2.48 and 1 at 2.51 Å)", "Cl": "1 H at 1.32 Å and 1 Li at 2.43 Å"}, "lowest_mixture_of_other_formulas": [{"formula": "HBr", "space_group": "Cmc2_1", "share_of_atoms": 0.5, "formation_energy_eV_per_atom": -0.264, "structure_is_from": "the Materials Project"}, {"formula": "LiCl", "space_group": "Fm-3m", "share_of_atoms": 0.5, "formation_energy_eV_per_atom": -2.126, "structure_is_from": "the Materials Project"}], "energy_above_that_mixture_meV_per_atom": 40}, "notes_on_the_results": {"notes": ["Through its 3 Br and 1 Cl, Li shares corners with 6 Li (Li–Br–Li 109 to 111°).", "The strongest bonds, judged by their lengths, form layers, and the shortest contact between those is H–Br at 2.23 Å. Between atoms other than H it is Br–Cl at 3.53 Å.", "No moments survive from a start with parallel spins.", "The band gap is direct, at Γ."]}, "run_times": {"relaxation_and_ground_state": ["The learned potential PET-MAD, first guess at the structure, which DFT may not use (4 atoms): 9 s on 4 vCPUs (AMD EPYC).", "r²SCAN+rVV10 single point (4 atoms, 120 k-points, spin-polarised): 11 s on 4 vCPUs (Intel Xeon).", "r²SCAN+rVV10 relaxation (4 atoms, 120 k-points, 8 steps): 13 s on 4 vCPUs (Intel Xeon).", "r²SCAN+rVV10 relaxation (4 atoms, 459 k-points, 2 steps): 4 s on 16 vCPUs (AMD EPYC).", "r²SCAN+rVV10 single point with band energies, 2 runs (4 atoms, 120 k-points): 8 s (bands at 5 k-points) and 19 s (bands at 179 k-points) on 4 vCPUs (Intel Xeon).", "Together these used 5.1 vCPU-minutes."]}}